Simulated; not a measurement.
{"formula": "BiNiNbO5", "space_group": "P-1", "property": "effective masses", "method": {"name": "r²SCAN+U without spin–orbit coupling or phonons, as the bare bands' conductivity masses, averaged over each edge's carriers at 300 K", "program": "The DFT code and BoltzTraP2 26.3.1"}, "notes": ["A carrier's mass is the harmonic mean over directions.", "The distance to the next band is the least at one k-point, among the states within 0.1 eV of the edge.", "Spin–orbit coupling on its heavy atoms can change the masses markedly.", "The moments are held in their order, which a real crystal may have lost at 300 K. Another order, even of nearly the same energy, can halve or double a heavy mass.", "Values are capped at 50 mₑ. A heavier mass is only rough, and the interpolation's noise can make it far too light.", "These masses can depend strongly on the U, and with the same U two codes differed by a quarter in one of our tests. Real carriers in such a crystal may hop as small polarons, which are left out.", "The remaining notes are on the crystal's structure and ground state.", "In our tests on oxides of divalent Mn or Ni, the gap in r²SCAN with a U was mostly too narrow, by up to 1.8 eV.", "With spin–orbit coupling a gap in r²SCAN+U is usually too narrow, so it needn't be nearer the real one than the gap without.", "r²SCAN+U can choose the wrong magnetic order, or give one to a crystal that really has none."], "caution": "Some of these results are doubtful; see the notes after them.", "values": {"electron_mass_mₑ": 2.7, "electron_masses_by_direction_mₑ": {"at 13° from [11−1]": 1.8, "at 17° from [011]": 3.4, "at 12° from the normal to the bc plane": 3.8}, "electron_density_of_states_mass_mₑ": 3.7, "effective_density_of_conduction_states_at_300_K_per_cm3": 1.7e+20, "distance_to_the_next_conduction_band_of_its_spin_eV": 0.03, "hole_mass_mₑ": 3.0, "hole_masses_by_direction_mₑ": {"at 6° from the normal to the ac plane": 1.4, "along [101]": 3.5, "at 20° from [10−1]": "over 50"}, "hole_density_of_states_mass_mₑ": 4.3, "effective_density_of_valence_states_at_300_K_per_cm3": 2.2e+20, "distance_to_the_next_valence_band_of_its_spin_eV": 0.07}, "structure": {"cell": {"a": 5.277, "b": 6.916, "c": 7.211, "alpha": 111.46, "beta": 106.23, "gamma": 94.67}, "sites": [["Bi", "2i", 0.0965, 0.2581, 0.037], ["Ni", "2i", 0.3354, 0.871, 0.757], ["Nb", "2i", 0.3315, 0.3045, 0.6012], ["O", "2i", 0.0643, 0.2767, 0.3554], ["O", "2i", 0.2282, 0.1462, 0.7408], ["O", "2i", 0.2683, 0.9964, 0.0515], ["O", "2i", 0.3739, 0.7666, 0.4628], ["O", "2i", 0.4416, 0.5929, 0.7896]], "relaxed_in": "r²SCAN+U (U = 2.4 eV on Ni)", "starting_structure": "a calculated one from the Open Quantum Materials Database"}, "ground_state": {"method": "r²SCAN+U", "program": "dft", "energy_above_hull_meV_per_atom": 75, "magnetic_order": "antiferromagnetic"}, "notes_on_the_results": {"notes": ["Holes: 1.44 mₑ at 6° from the normal to the ac plane, 3.46 along [101] and 85 at 20° from [10−1], with a harmonic mean of 3.02. Their density-of-states mass, with all bands and valleys, is 4.30 mₑ. At the edge's own wavevector, the next band of its spin lies 0.18 eV lower. Among the states within 0.1 eV of the edge, that vertical distance falls to about 0.07 eV.", "The magnetic cell is twice as large as the crystal's primitive cell. That folds the bands, so the next band can be the same one, brought from another wavevector.", "The remaining notes are on the crystal's structure and ground state.", "The ground state's band edges weren't searched for again with spin–orbit coupling, so its gap with that may be too wide."], "on_the_method": {"known_error": "We have no test on magnets or on bands as narrow as its holes', whose masses depend strongly on the functional and the U, and whose real carriers often hop as small polarons."}}, "run_times": {"this_property": ["r²SCAN+U single point with band energies, 9 runs (32 atoms, 90 k-points, spin-polarised): from 41 s (bands at 2 k-points) to 2.6 min (bands at 160 k-points) on 16 vCPUs (AMD EPYC), summing to 15 min.", "BoltzTraP2, band interpolation and Boltzmann transport (32 atoms, 20 bands, 584 irreducible k-points): 32 s on 4 vCPUs (Intel Xeon).", "Together these used 4.1 vCPU-hours."]}}